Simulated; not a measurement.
{"formula": "MoO3", "space_group": "Pna2_1", "property": "point defect", "of": {"defect": "S on O's site", "site": ["O", "4a", 0.1987, 0.2867, 0.4594]}, "method": {"name": "r²SCAN supercell at one k-point, searched from several starting structures in PBEsol, corrected for its size, and set against HSE06's band edges", "program": "VASP 6.6.1, with our DFT code for the band edges and the permittivity, and pydefect 0.10.1 for the correction", "known_error": "This sort of defect wasn't checked systematically, but donors' levels deeper than 0.1 eV were 0.4 eV from measured ones on average, and anion vacancies' 0.6 eV; formation energies were 0.5 eV off for Schottky and Frenkel pairs, nearly all in halides, and a like calculation of neutral oxygen vacancies was 0.8 eV off."}, "notes": ["The remaining notes are on the crystal's structure and ground state.", "The gap in r²SCAN is typically 20 to 30% too narrow, by our tests."], "caution": "Some of these results are doubtful; see the notes after them.", "structure": {"cell": {"a": 5.587, "b": 5.423, "c": 7.164}, "sites": [["Mo", "4a", 0.0834, 0.006, 0], ["O", "4a", 0.0083, 0.9309, 0.2479], ["O", "4a", 0.1987, 0.2867, 0.4594], ["O", "4a", 0.2512, 0.7711, 0.5362]], "relaxed_in": "r²SCAN", "starting_structure": "a calculated one from the Alexandria database"}, "values": {"host_band_gap_eV": 3.08, "stable_charges": [4, 2, 0], "further_charges_may_be_stable": true, "transition_levels": [{"charges": "+4/+2", "above_valence_band_eV": 2.37, "below_conduction_band_eV": 0.71}, {"charges": "+2/0", "above_valence_band_eV": 2.46, "below_conduction_band_eV": 0.62}], "formation_energy_with_fermi_level_at_valence_band_top_eV": {"+4": -6.11, "+3": -3.59, "+2": -1.38, "+1": 1.19, "0": 3.53, "-1": 6.83}, "formation_energy_with_fermi_level_in_mid_gap_eV": null, "growth_for_these_energies": {"favours_the_defect": "most", "chemical_potentials_from_elements_at_0_K_eV": {"S": -1.39, "O": -1.23}, "in_equilibrium_with": ["solid Mo₉O₂₆ from the Materials Project", "solid Mo₂O₄(SO₄) (structure by analogy)"]}, "capture_of_a_carrier": {"charge_before": 2, "captures": "hole", "zero_phonon_line_eV": 2.21, "relaxation_energy_eV": 1.11, "mean_phonon_energy_meV": 53, "huang_rhys_factor": null, "classical_barrier_to_nonradiative_capture_eV": 0.27, "emission_peak_if_radiative_eV": 1.1, "emission_width_at_300_K_eV": 0.65}}, "ground_state": {"method": "r²SCAN", "program": "our DFT code", "energy_above_hull_meV_per_atom": 0, "magnetic_order": "none"}, "notes_on_the_results": {"notes": ["Charges from +4 to −2 were calculated, in a supercell of 64 atoms whose images lie 10.6 Å apart. There, at one mean-value k-point, away from Γ, VASP relaxed 21 defect structures with PBEsol, and then, with r²SCAN, the best at each charge that the defect held. A relaxation stops, often at its first step in the second functional, once it is predicted to gain under 4 meV more in the first or 8 meV in the second, and that gain is counted. One that runs out of steps may have up to 50 meV left. The size correction (after Kumagai and Oba) uses a static permittivity of 10 to 125 by axis. Of three sites it is on the one that is lowest at a charge of 0, by 0.03 and 0.30 eV in PBEsol. Its other charges were started only there, and on another site its levels may differ.", "Aligned by the mean electrostatic potential, HSE06's valence-band top lies 0.65 eV below r²SCAN's, and its conduction-band bottom 0.24 eV above r²SCAN's, whose gap is 2.19 eV with the supercell's settings. Unless it is said below, a deep level stays put while those edges move, so its depth changes by that edge's shift.", "The level (+4/+2) takes more than one electron at once (negative U), and there the charge +3 lies 0.16 eV higher. The level (+2/0) takes more than one electron at once (negative U), and there the charge +1 lies 0.11 eV higher. No negative state was found to be stable in the gap (though the crossing (0/−1) lies only 0.22 eV inside the conduction band).", "At a charge of 0, it has 2 Mo at 2.17 to 2.54 Å, where O had 2 Mo at 1.73 to 2.26 Å, and lies 1.0 Å off the site. At a charge of +2, it has 1 O at 1.64 Å, where O had 1 Mo at 1.73 Å (of which 1 Mo is now 2.56 Å away), and lies 1.1 Å off the site, and one O atom has moved 0.8 Å towards the defect's site. At a charge of +4, it has 2 O at 1.55 to 1.60 Å, where O had 1 Mo at 1.73 Å (of which 1 Mo is now 2.59 Å away), and lies 1.9 Å off the site, and one O atom has moved 0.8 Å off its site.", "At a charge of +2 the defect can capture a hole from the valence-band top, which frees 2.21 eV. The atoms then move, by 9.4 amu^½ Å in mass-weighted distance, and give 1.11 eV to phonons, so the emission peaks at 1.10 eV. Of that relaxation, 0.32 eV is the correction for the cell's size, mostly for the ions' polarisation beyond it. The motion and its forces are only those within the cell. By the forces that set off that motion, the phonons' mean energy is 53 meV, and so the Huang–Rhys factor is 21. That makes the band 0.57 eV wide at half its height in the cold, and 0.65 eV at 300 K. The two states' parabolas cross 0.27 eV up, which is the classical barrier to capture without light. Any error in HSE06's gap passes into these energies. This capture is at the level (+3/+2), 2.21 eV above the valence-band top and 0.87 eV below the conduction-band bottom. That isn't among the levels above, since the state at a charge of +3 misses being stable by 0.16 eV where it comes nearest. In that state, with one unpaired electron and 82% of the atoms' spin on one S and one O, it has 1 O at 1.55 Å, where O had 1 Mo at 1.73 Å (of which 1 Mo is now 2.63 Å away), and lies 0.7 Å off the site, and one O atom has moved 0.8 Å towards the defect's site. Stiff modes rule the phonons' mean energy, and far softer ones the atoms' motion, so that Huang–Rhys factor can't be trusted. The hole is taken from its band's edge, though by this method it first traps itself in this crystal, by 0.35 eV, which would lower the zero-phonon line by as much. In our tests in GaN, this method's emission peaks were 0.15 to 0.9 eV too low.", "At a charge of +4 and +3 at least one starting structure didn't settle, or rearranged the whole cell, and is left out.", "These numbers aren't settled, and are only for information. In mid-gap the formation energy came out at 0.04 eV.", "O₂ is taken as no richer than at 1000 K and 1 bar, and all else is at 0 K. With the Fermi level less than 1.53 eV above the valence-band top its energy is below zero, so it would form until it had pushed the Fermi level back.", "At a charge of −1, where it isn't stable, the last carriers may be the band's own, which only so small a cell holds near the defect. No charge more positive than +4 was calculated, though it may reach one, so a level may be missing, and the formation energy too high. An electron that might trap itself beside it wasn't sought. Only the nearest neighbours are listed, so longer bonds may be left out. In such a compound of Mo, HSE06's gap may be too wide as well as too narrow, and the levels' depths err with it. The edges' error also passes into the formation energies of charged states, and of those with a shallow or localised carrier."]}, "run_times": {"this_property": ["Our DFT code, r²SCAN single point (16 atoms, 48 k-points): 8 s on 4 vCPUs (AMD EPYC).", "Our DFT code, HSE06 single point with band energies (16 atoms, 54 k-points, bands at 3 k-points): 83 s on 16 vCPUs (AMD EPYC).", "Our DFT code, r²SCAN single point with band energies (16 atoms, 96 k-points, bands at 4 k-points): 16 s on 4 vCPUs (AMD EPYC).", "Our DFT code, r²SCAN DFPT Γ-point phonons, permittivity and Born charges with their ground state (16 atoms, 72 k-points, further k-points of its own for the field's response): 51 s on 16 vCPUs (AMD EPYC).", "Our DFT code, r²SCAN DFPT Γ-point phonons with their ground state (16 atoms, 280 k-points): 91 s on 16 vCPUs (AMD EPYC).", "pydefect, finite-size charge corrections, 29 runs: 2 to 7 s each on 4 vCPUs (AMD EPYC), summing to 83 s.", "Its runs, timed or not, include those on the perfect crystal, and any on an element, but not those behind its hull of competing phases."]}}